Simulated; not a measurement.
{"formula": "Sc0.5Y0.5S", "space_group": "Fm-3m", "property": "random alloy", "of": {"alloy": "Sc1-xYxS", "x": 0.5}, "method": {"name": "r²SCAN on a special quasirandom cell of 60 atoms, at 0 K and without the entropy of mixing", "program": "The DFT code, and icet 4.0 for the arrangement", "known_error": "We have no test on such alloys, and in our tests on eight alloys of two metals, the mixing energy missed the measured or fitted one by 17 meV per atom on average, and by 48 in Cu–Au."}, "notes": ["Neither end member was found to have moments, and the cell was calculated without spin.", "The distances are means over each shared site's 6 nearest atoms.", "The formation energy is relative to hcp Y (ferromagnetic in r²SCAN, unlike the real metal; the moments lower that metal by about 40 meV per Y atom), hcp Sc (ferromagnetic in r²SCAN, unlike the real metal; the moments lower that metal by about 40 meV per Sc atom) and orthorhombic S₈."], "values": {"mixing_energy_meV_per_atom": 22.4, "interaction_parameter_eV_per_shared_site": 0.18, "formation_energy_eV_per_atom": -2.163, "density_g_per_cm3": 4.23, "volume_Å3_per_atom": 19.44, "volume_above_vegards_law_percent": 0.6, "mean_nearest_neighbour_distances_Å": {"Sc–S": 2.65, "Y–S": 2.73}}, "structure": {"cell": {"a": 5.378}, "sites": [[{"Sc": 0.5, "Y": 0.5}, "4a", 0, 0, 0], ["S", "4b", 0.5, 0.5, 0.5]], "relaxed_in": "r²SCAN", "starting_structure": "one between the relaxed ScS and YS, both begun in the structure of ScS, which is a calculated one from the Materials Project"}, "ground_state": {"method": "r²SCAN", "program": "dft", "energy_above_hull_meV_per_atom": 30}, "notes_on_the_results": {"notes": ["Among measured and predicted phases the hull is of ScS (P6_3/mmc) and YS (Fm-3m), and lies 8 meV per atom below the end members in this structure, from which the mixing energy is taken.", "The mixing energy takes the end members on the cell's own k-points, and would be 21.9 meV per atom with them on their usual meshes. In our tests on small cells of metals, the k-points left errors of up to 4 meV per atom in the mixing energy.", "The structure is the supercell's average, in ScS's symmetry, and the atoms lie up to 0.14 Å from its sites. A learned potential took the relaxation's first steps, and DFT finished it.", "Another structure of this formula, one from the Materials Project in space group R-3m, lies 8 meV per atom below the crystal. That structure has a formation energy of −2.171 eV per atom and 19.4 Å³ per atom, and is listed with 4 atoms in its primitive cell. On its own mesh of k-points, that structure's gap is zero in r²SCAN."]}, "run_times": {"this_property": ["r²SCAN single point, 4 runs (2 atoms): from 3 s (12×12×12 k-mesh, spin-polarised, light settings) to 4 s (6×6×6 k-mesh, spin-polarised) on 4 vCPUs (AMD EPYC), summing to 13 s.", "r²SCAN relaxation, 2 runs (2 atoms, 4 steps): 4 s (14×14×14 k-mesh) and 5 s (18×18×18 k-mesh) on 4 vCPUs (AMD EPYC).", "r²SCAN single point with band energies (2 atoms, 11×11×11 k-mesh, bands at 199 k-points): 4 s on 4 vCPUs (AMD EPYC).", "The learned potential PET-MAD, first guess at the structure, which DFT may not use (2 atoms): 15 s on 4 vCPUs (AMD EPYC).", "r²SCAN single point, 6 runs (2 atoms): from 4 s (11×11×11 k-mesh, light settings) to 17 s (2,880 k-points) on 4 vCPUs (AMD EPYC), summing to 48 s.", "r²SCAN single point (60 atoms, 96 k-points): 91 s on 16 vCPUs (AMD EPYC).", "r²SCAN relaxation, 2 runs (2 atoms, 4 steps): 8 s (13×13×13 k-mesh) and 9 s (17×17×17 k-mesh) on 4 vCPUs (AMD EPYC).", "r²SCAN relaxation (60 atoms, 48 k-points, 4 steps): 2.1 min on 16 vCPUs (AMD EPYC).", "r²SCAN single point with band energies (2 atoms, 1,024 k-points, bands at 177 k-points): 5 s on 4 vCPUs (AMD EPYC).", "The learned potential PET-MAD, relaxations of the shaken end members, with the choice of their supercell (60 atoms): 42 s on 4 vCPUs (AMD EPYC).", "icet and the learned potential PET-MAD, search for a special quasirandom structure, and its relaxation to start DFT from (60 atoms): 38 s on 4 vCPUs (AMD EPYC).", "Together these used 70 vCPU-minutes.", "Its runs, timed or not, include those on its pure end members."]}}